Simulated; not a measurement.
{"formula": "Ce2USe4", "space_group": "I-42d", "property": "magnetic ground state among collinear orders", "method": {"name": "r²SCAN+rVV10", "program": "dft", "known_error": "On compounds of Ce, Yb and the actinides in our tests, it told rightly whether a magnet has a net moment or is an antiferromagnet in 29 of 41, and gave moments to 30 of 43 that have no magnetic order. Its competing phases and elements may have used any of our builds. Put on one zero, their energies agreed within 0.13 meV per atom in nine of ten, but about one magnetic run in fifty ended in another state."}, "notes": ["The moments are spins alone, and a site's is that within a sphere whose radius is about 0.4 of its atom's shortest bond.", "The values with spin–orbit coupling rest on a further run, with no atom moved and the spins started along c. All the others leave it out. A small change in Ce's spin doesn't show that the coupling matters little.", "The polarisation is averaged over about 0.1 eV.", "r²SCAN leaves the 4f electron of trivalent Ce at the Fermi level, which can make an insulator a metal. A partly filled 4f shell has several states in r²SCAN, and a calculation can end in one that is up to 0.1 eV per atom above the lowest.", "A partly filled 5f shell has several states in r²SCAN, and a calculation can end in one that is up to 0.1 eV per atom above the lowest, with another gap and another ranking of the magnetic orders.", "The moments on uranium are the spins alone, without the orbital moment, which opposes the spin and is usually as large or larger. The real moments on uranium, and their order, may be quite different, or they may vanish.", "The fillings of the 5f orbitals in these states weren't compared, so some of the difference between them may not be a coupling of the spins.", "r²SCAN+rVV10 can give a metal moments that are too large, or that the real one lacks, and can choose the wrong order.", "The moment on Ce is the spin alone, without the orbital moment, which opposes the spin and is usually larger."], "caution": "Some of these results are doubtful; see the notes after them.", "structure": {"cell": {"a": 8.939, "c": 8.895}, "sites": [["Ce", "8d", 0.3743, 0.25, 0.125], ["U", "4a", 0, 0, 0], ["Se", "16e", 0.0751, 0.1744, 0.2962]], "relaxed_in": "r²SCAN+rVV10", "starting_structure": "a calculated one from the Materials Project"}, "values": {"magnetic_order": "ferromagnetic", "kind_of_order_is_decided_in_this_method": true, "net_moment_μB_per_formula_unit": 5.99, "magnetisation_T": 0.39, "site_moments_μB": {"Ce": 1.21, "U": 2.77}, "spin_polarisation_at_fermi_level_percent": 95, "with_spin_orbit": {"sizes_of_spin_moments_μB": {"Ce": 1.19, "U": 2.63}, "net_spin_moment_μB_per_formula_unit": 5.84}, "without_it_on_the_same_k_points": {"sizes_of_spin_moments_μB": {"Ce": 1.21, "U": 2.77}, "net_spin_moment_μB_per_formula_unit": 5.97}, "list_of_orders": [{"order": "parallel spins", "energy_meV_per_magnetic_atom": 0}, {"order": "spins opposed in all of the U–U pairs at 4.99 Å, all of the Ce–Ce pairs at 4.97 Å and half of the Ce–U pairs at 4.17 Å", "energy_meV_per_magnetic_atom": 31}, {"order": "spins opposed in all of the U–U pairs at 4.99 Å, none of the Ce–Ce pairs at 4.97 Å and half of the Ce–U pairs at 4.17 Å", "energy_meV_per_magnetic_atom": 35}, {"order": "Ce opposed to U (spins opposed in none of the U–U pairs at 4.99 Å, none of the Ce–Ce pairs at 4.97 Å and all of the Ce–U pairs at 4.17 Å)", "energy_meV_per_magnetic_atom": 123}]}, "ground_state": {"method": "r²SCAN+rVV10", "program": "dft", "energy_above_hull_meV_per_atom": 3}, "notes_on_the_results": {"notes": ["By their coarse meshes of k-points, the list's energies can be several meV off.", "This is the lowest state found from five collinear starts. The list's distances and energies, per Ce or U atom, are from rougher runs with fewer k-points, on the structure relaxed from parallel spins. With the two compared states relaxed and with the full k-points, the best other state (spins opposed in all of the U–U pairs at 4.99 Å, half of Ce–Ce at 4.97 Å and half of Ce–U at 4.17 Å) lies 23 meV per Ce or U atom higher. The list leaves out the state without moments, which lies at +849.", "It isn't a half-metal: the minority spin has a gap of 2.22 eV, but the Fermi level lies 0.10 eV above it. r²SCAN puts the filled 5f levels of uranium too high and the empty ones too low, which can close a gap, and then makes its magnetic order and spin polarisation unreliable."]}}